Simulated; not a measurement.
{"film": "amorphous GeO₂", "guest": "Tl", "method": "Plane-wave PAW DFT in our DFT code, at Γ, in fixed periodic cells with one added atom of the guest. Many starts were proposed by a learned potential, and r²SCAN found every structure here, with a cutoff of 330 eV, coarse grids and a held total spin. Energies are single points at those structures, with a free spin and the program's search for lower electronic states, in r²SCAN, r²SCAN+rVV10 and PBEsol at 570 eV, and in HSE06 and DD-PBE0 at 510 eV. (The cutoffs are smooth, and the program's warnings quote their upper ends, 10% higher.) Another method may prefer another site, spin or path than r²SCAN's. DD-PBE0 is PBE0 with 1/ε∞ of exact exchange, here 0.4. A full shell with a wide gap was tested for a magnetic state only in r²SCAN. There is no spin–orbit coupling, and no thermal or zero-point term. A cell's highest filled and lowest empty Kohn–Sham levels are given where they lie at the guest, shifted for its images, which can put them outside the gap.", "cells": "The film is modelled by 6 periodic cells, with no surface, which were chosen from 11 for a low energy and a wide gap. First the learned potential PET-MAD-S 1.6 quenched them from the melt at a median rate of about 60 K/ps, with springs to keep hot anions from pairing. r²SCAN, in an earlier build of our DFT code, then aged each by keeping whichever of over 100 local disturbances lowered it, and r²SCAN+rVV10 relaxed it to zero stress. This record uses 2 of them.", "check_against_measurements": "We found no measured energy of solution or charge level to check these against. Ten ions' bonds in silica, two silicate glasses and As₂Se₃ were a mean of 3.7% from those in X-ray absorption, and mostly too long, which missed our mark of 3%. The measured ions have compensating charges nearby, which these lack, and six are in a glass of another composition.", "known_errors": "Cells scatter by a median 0.14 eV, and in 10 trials another seed's first search moved the stablest energy by a mean of 0.15 eV (each about 6% of a typical one), and at worst by 0.65 eV. In cells four times as large, 9 energies at charge +1 moved by a mean of 0.02 eV (about 1%), 16 at +2 by 0.10 eV (2%), and 10 at higher charges by 0.25 eV (5%), and at worst by 0.53 eV. About a tenth of charged sites have a potential that is centred away from the guest, and can be further off. VASP's r²SCAN, at the same structures, differed from 21 energies of solution by a mean of 0.04 eV (1.5%). A search twice as hard found a site over 0.1 eV lower for 16 of 81 charges, and ended that much higher for 3. Real films have rarer and deeper sites, and other defects, than a few small cells do, and their density may differ.", "film_alone": {"atoms_in_a_cell": {"Ge": 36, "O": 72}, "density_g_per_cm3": 3.45, "r²SCAN_permittivity_at_Γ_as_a_median_of_three_cells": {"static": 5.12, "optical": 2.5}, "gap_at_Γ_eV": {"r²SCAN": 4.08, "r²SCAN+rVV10": 4.04, "PBEsol": 3.39, "HSE06": 5.33, "DD-PBE0": 7.73}}, "definitions": "An energy of solution is that of moving one atom from its own crystal (hcp Tl, relaxed in each semilocal method on a dense mesh), or from the vacuum, to the lowest site found in a cell. Any electrons go to or from the middle of that method's gap. A real contact sets another Fermi level, and each eV higher adds the charge × 1 eV, so a negative energy needn't mean that the metal dissolves. A charge is the whole cell's, and needn't be the guest's oxidation state. Its images are corrected by Kumagai and Oba's scheme. Charges from 0 to +3 were tried. A learned potential relaxed over 100 starts in a cell, in its voids and its bonds, and at each charge r²SCAN relaxed the lowest few and some others. The guest replaces no atom, so a slow reaction with the film could end lower. A charge has values only if r²SCAN leaves no loose electron, hole or spin in the film in at least half of the cells, though the film's own bonds may take up or give a pair of electrons. A level under 0 or over the gap lies in a band. Two of the film's atoms count as bonded up to 0.33 Å over their covalent radii's sum, unless both are Si, Ge, B or P and they share two or more N, O or C neighbours. A bond is listed as broken or made only if their distance also changes by over 0.5 Å, and a metal's contacts with metals, Si or Ge aren't listed.", "references'_moments_μB": {"the_free_atom": 1.0}, "methods_agree_on": {"the_stablest_charge": true, "the_sign_from_its_crystal": true, "the_sign_from_the_free_atom": true}, "doubts": ["Some of these results are doubtful; see the notes after them."], "notes_on_the_results": {"doubts": ["At charge 0 in cell 1, in r²SCAN, r²SCAN+rVV10, PBEsol, HSE06 and DD-PBE0, an electron lies in the film, away from the guest.", "At charge 0 in cell 1, the program questions the state or energy in HSE06 and DD-PBE0 (gap_may_close).", "At charge 0 in cell 2, the program questions the state or energy in r²SCAN, r²SCAN+rVV10 and PBEsol (unconfirmed_state).", "At charge 0, the cells' sites rank quite differently in DD-PBE0 than in r²SCAN, so the mean there is probably too high, and its levels unsure."]}, "run_times": ["the guest's starting places, by geometry alone, 2 runs: 8 to 10 s each on 4 vCPUs (AMD EPYC 9755).", "relaxations with a learned potential, and not DFT, 16 runs (109 atoms): 3 to 24 s each on one shared H100.", "relaxations at each charge, in r²SCAN at the searches' cutoff, in our DFT code, 2 runs (109 atoms): 72 to 81 s each on one H100.", "single points in r²SCAN, then r²SCAN+rVV10, then PBEsol, with the search for lower states, in our DFT code, 10 runs (108 to 109 atoms): 54 to 724 s each on 8 vCPUs (AMD EPYC, AMD EPYC 9755).", "single points in HSE06, then DD-PBE0, with the search for lower states, in our DFT code, 2 runs (108 atoms): 15 s each on one H200.", "single points in HSE06, then DD-PBE0, with the search for lower states, in our DFT code, 8 runs (109 atoms): 15 to 53 s each on one H100.", "relaxations of the film with the guest taken out, in r²SCAN at the searches' cutoff, in our DFT code, 2 runs (108 atoms): 201 to 452 s each on 4 vCPUs (AMD EPYC 9755).", "the free atom in r²SCAN, in our DFT code (1 atoms): 1,729 s on 8 vCPUs (Intel Xeon).", "the free atom in r²SCAN+rVV10, in our DFT code (1 atoms): 663 s on 8 vCPUs (AMD EPYC).", "the free atom in PBEsol, in our DFT code (1 atoms): 1,357 s on 8 vCPUs (Intel Xeon).", "the free atom in HSE06, in our DFT code (1 atoms): 475 s on 8 vCPUs (Intel Xeon).", "the free atom in DD-PBE0, in our DFT code (1 atoms): 316 s on 8 vCPUs (AMD EPYC 9755).", "the guest's own crystal, relaxed in r²SCAN, in our DFT code (2 atoms): 27 s on 8 vCPUs (AMD EPYC).", "the guest's own crystal, relaxed in r²SCAN+rVV10, in our DFT code (2 atoms): 35 s on 8 vCPUs (Intel Xeon).", "the guest's own crystal, relaxed in PBEsol, in our DFT code (2 atoms): 21 s on 8 vCPUs (Intel Xeon)."]}